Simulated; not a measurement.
{"formula": "PtSe2", "space_group": "P-3m1", "property": "phonon-limited electrical resistivity", "method": {"name": "An attempt at harmonic phonons and their coupling to the electrons by linear response in r²SCAN, without spin–orbit coupling", "program": "dft", "known_error": "In our tests it gave 0.35 to 1.6 times the measured resistivities of 37 compounds, and typically 0.85 times."}, "notes": ["The run wasn't on the structure given, but on the one to which it relaxes again in r²SCAN without dispersion forces."], "caution": "The crystal's structure or ground state is in some doubt; see the notes after the results.", "values": {"resistivity_300K_microohm_cm": null}, "structure": {"cell": {"a": 3.729, "c": 5.27}, "sites": [["Pt", "1a", 0, 0, 0], ["Se", "2d", "1/3", "2/3", 0.2465]], "relaxed_in": "r²SCAN+rVV10", "starting_structure": "a calculated one from the Open Quantum Materials Database"}, "ground_state": {"method": "r²SCAN+rVV10", "program": "dft", "energy_above_hull_meV_per_atom": 0, "magnetic_order": "none"}, "notes_on_the_results": {"notes": ["No value is given. On its mesh of k-points, and without spin–orbit coupling, r²SCAN gives it a gap of about 0.7 eV, so the linear response wasn't started. The crystal may be a semiconductor, or a semimetal whose small pockets that mesh misses.", "The remaining notes are on the crystal's structure and ground state.", "The crystal's relaxation moved far from the starting structure.", "The crystal's relaxation began in space group C2/m with 3 atoms in the primitive cell, and ended within 0.03 Å of the higher symmetry of space group P-3m1."]}, "run_times": {"this_property": ["r²SCAN single point, 2 runs (3 atoms): 5 s (144 k-points) and 8 s (800 k-points) on 4 vCPUs (AMD EPYC).", "r²SCAN relaxation, 3 runs (3 atoms): from 5 s (288 k-points, 2 steps) to 13 s (700 k-points, 8 steps) on 4 vCPUs (AMD EPYC), summing to 25 s.", "Together these used 2.5 vCPU-minutes."]}}